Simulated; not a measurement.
{"material": "amorphous SiO₂/largely crystalline HfO₂ with an oxide layer of 75% Ga and 25% Ge", "family": "dipole layers between amorphous silica and largely crystalline hafnia", "design": {"dopant": "Ge", "codopant": "Ga", "share": 75}, "added_cations_1e14_per_cm2": {"Ga": 5.44, "Ge": 1.81}, "method": "Learned potentials made this structure. NEP89 quenched the two films, and PET-MAD relaxed them, and then, with every mass set to 25 u, melted the middle of the stack at 5000 K, held it at 3200 K for 4.5 ps, cooled it to 1400 K in 9 ps and then to 100 K, and relaxed it. r²SCAN at 500 eV (PAW, Γ point, dipole correction) then relaxed it for up to 12 steps, towards 0.12 eV/Å. Atoms tagged 0 stayed where the potentials put them, and those tagged 2 moved as one body. The undoped stacks' and crystalline oxides' values were calculated beforehand in the DFT code, with the same PAW files. A threshold shift is the vacuum step of a blank, which is the same stack with a layer of HfO₂, less this stack's.", "check_against_measurements": "This method missed its check: for six elements, differences between mean shifts were 0.32 V off, where 0.25 was allowed and predicting no change gives 0.44. That supports a large change's direction, and not its size. The other quantities are unchecked. No measured shift was compared for Ga. No measured shift was compared for Ge.", "limits": "There is no silicon channel, gate metal or fixed charge, and the layer was put at the interface by hand. The potentials have no explicit long-range electrostatics. PET-MAD's energies favour large dipoles more than r²SCAN's do, so it probably exaggerates differences between layers. The slab's free faces can set its gap. The melt's height is fixed by an assumed volume for each oxide, which the added thickness mostly repeats.", "note": "This is one small glass. Its step scatters from glass to glass by 0.6 to 1.2 V, depending on the layer, so only the mean of many is a prediction. A state's shares are as the DFT code divides it among the atoms, and another division would give other shares.", "zero_of_the_shifts": "The blank only adds HfO₂ to HfO₂, which should shift nothing, yet its vacuum step lies 0.26 ± 0.05 V from that of the stack with no layer, for an unknown cause. So the zero of these shifts is unsure by about that much, and those from the blank were mostly more negative than the measured ones.", "threshold_shift_of_all_cells_V": {"mean": 0.175, "standard_error": 0.072, "cells": 128, "mean_from_the_stack_with_no_layer": 0.44}, "r2SCAN": {"vacuum_step_hafnia_less_silica_eV": -1.224, "slab_gap_eV": 3.962, "highest_filled_state_shares": {"O": 0.95, "Si": 0.0, "Hf": 0.04, "Ga": 0.0, "Ge": 0.0}, "lowest_empty_state_shares": {"O": 0.56, "Si": 0.03, "Hf": 0.18, "Ga": 0.18, "Ge": 0.05}, "threshold_shift_V": 0.121, "largest_force_left_eV_per_angstrom": 0.108, "dopants": {"Ga": {"effective_coordination_number": 3.95, "oxygen_bond_angstrom": 1.85, "share_of_its_oxygens_on_Si": 0.55, "share_of_its_oxygens_on_Hf": 0.5}, "Ge": {"effective_coordination_number": 3.95, "oxygen_bond_angstrom": 1.752, "share_of_its_oxygens_on_Si": 0.38, "share_of_its_oxygens_on_Hf": 0.5}}, "Si_O_Si_bridges": 40, "oxygens_on_one_Si": 16, "O_O_bonds": 0}, "structure_from_the_learned_potentials": {"cell_angstrom": [10.5, 10.5, 29.0], "elements": "O Si O Si O O Si Si O Si O Si O O O O Si O O O O Si Si O O O Si O O O O O Si O O O O Si O O O O Si O O Si Si Si O O O Si O O Si O O O O O O Si Si O O O O O Si Si Si Si O O O O O Hf O Hf O Hf O O O O Hf O O O Hf O O O Hf Hf O O O O O Hf O O O Hf O O O O O Hf Hf Hf Hf Hf Hf O O Hf O O O O Hf Hf O Hf O O Hf O Hf O O O O Hf Hf Hf O O O O O O O Ga O O O Ga O Ga O Ge O Ga Ga Ge Ga O O O O", "tags": "110001111000001110101000011001101010100010010100000011001001111111111100121211121111221212211211111221221222122112122122212212122222111122121211111111111111111111111", "positions_angstrom": [[1.019, 9.468, 13.289], [7.074, 2.598, 11.327], [5.775, 4.204, 5.662], [0.482, 7.724, 6.306], [7.397, 4.171, 7.672], [2.622, 3.481, 10.032], [5.593, 0.173, 10.731], [3.442, 7.653, 15.244], [6.858, 4.051, 12.024], [7.151, 4.893, 6.225], [1.87, 5.605, 8.541], [2.647, 4.184, 8.551], [4.549, 8.046, 6.563], [10.038, 4.964, 7.537], [7.05, 2.808, 9.743], [10.13, 5.713, 12.902], [4.983, 6.604, 10.021], [0.224, 9.252, 5.761], [7.74, 8.033, 10.217], [6.677, 8.81, 7.676], [5.848, 1.542, 11.574], [1.114, 0.074, 6.214], [10.056, 5.0, 5.906], [2.691, 8.866, 8.467], [0.391, 0.531, 7.582], [1.783, 5.452, 11.574], [3.027, 4.468, 11.264], [0.072, 7.45, 7.881], [1.223, 1.496, 5.433], [10.209, 5.909, 10.088], [0.61, 1.193, 12.016], [8.544, 4.627, 5.401], [3.198, 9.228, 9.919], [0.797, 4.043, 5.425], [3.091, 0.47, 12.632], [3.434, 2.932, 5.717], [6.803, 10.387, 9.72], [5.918, 7.465, 7.194], [4.088, 4.281, 7.816], [10.306, 6.548, 5.423], [4.54, 3.135, 15.35], [8.363, 1.619, 7.767], [0.286, 5.98, 8.562], [10.367, 3.599, 11.271], [2.669, 10.062, 6.267], [9.018, 0.917, 16.08], [9.507, 0.617, 8.389], [7.537, 9.067, 9.022], [5.611, 6.534, 8.487], [2.092, 7.518, 6.254], [8.942, 9.605, 8.494], [4.738, 3.371, 6.62], [8.468, 1.963, 11.853], [9.901, 1.336, 9.78], [7.131, 2.637, 8.157], [1.788, 3.089, 7.679], [8.105, 2.747, 18.382], [5.706, 2.26, 7.39], [6.842, 6.506, 6.258], [7.828, 1.096, 14.987], [4.18, 0.033, 9.958], [9.983, 2.027, 11.222], [6.455, 5.51, 12.556], [4.175, 5.295, 10.432], [3.494, 3.808, 12.631], [4.102, 7.92, 10.299], [5.586, 9.459, 11.863], [1.894, 9.529, 10.818], [1.63, 10.436, 12.161], [0.194, 5.174, 11.479], [1.808, 2.898, 6.041], [3.081, 8.616, 6.901], [2.121, 8.522, 15.88], [2.012, 8.974, 23.595], [3.301, 1.994, 17.7], [5.512, 8.972, 23.59], [5.248, 7.651, 19.074], [0.398, 6.4, 19.33], [8.926, 0.266, 19.952], [3.763, 2.575, 23.157], [2.344, 0.88, 15.486], [3.993, 0.963, 19.337], [3.748, 8.163, 13.766], [9.37, 7.35, 15.328], [3.765, 4.044, 21.766], [7.264, 4.043, 21.775], [8.826, 4.176, 17.135], [2.021, 6.531, 23.539], [2.206, 6.728, 17.789], [0.262, 4.047, 21.778], [7.262, 2.57, 23.161], [10.398, 8.135, 18.197], [5.648, 10.418, 19.857], [9.012, 6.53, 23.546], [3.594, 6.466, 19.462], [0.249, 0.989, 19.491], [6.044, 6.574, 11.326], [7.078, 5.116, 17.924], [1.967, 5.266, 19.977], [2.016, 3.723, 23.586], [7.266, 1.318, 21.575], [1.903, 8.893, 18.068], [3.771, 6.572, 21.58], [0.255, 1.321, 21.58], [9.959, 10.134, 15.579], [5.515, 5.161, 22.063], [0.26, 9.293, 21.781], [7.265, 6.571, 21.584], [5.511, 2.47, 19.284], [3.761, 9.292, 21.774], [9.01, 3.722, 23.594], [4.319, 1.368, 16.013], [8.983, 8.602, 16.82], [3.764, 7.823, 23.167], [5.639, 9.002, 17.602], [0.262, 7.826, 23.174], [9.012, 5.162, 22.07], [10.241, 5.29, 17.762], [5.514, 1.278, 23.527], [7.263, 7.823, 23.171], [3.761, 1.317, 21.575], [2.091, 0.244, 19.957], [7.265, 9.29, 21.776], [5.514, 6.528, 23.54], [1.372, 2.197, 16.9], [0.261, 2.574, 23.165], [2.104, 7.941, 19.801], [5.513, 10.406, 22.058], [0.264, 6.573, 21.589], [9.01, 8.974, 23.599], [2.011, 10.41, 22.063], [5.51, 3.72, 23.587], [7.136, 6.552, 19.439], [7.569, 8.113, 18.214], [3.72, 9.801, 18.049], [4.06, 4.989, 17.95], [2.011, 1.282, 23.531], [9.011, 10.41, 22.064], [7.252, 1.158, 19.074], [2.015, 5.163, 22.064], [3.19, 6.007, 15.16], [9.009, 1.279, 23.538], [8.982, 5.859, 19.944], [5.503, 5.334, 20.003], [9.822, 2.306, 16.249], [5.288, 0.105, 14.518], [7.799, 9.319, 13.226], [2.633, 5.25, 16.795], [7.691, 6.524, 13.03], [4.625, 7.948, 16.294], [7.08, 9.022, 15.934], [5.57, 4.122, 18.548], [5.465, 5.51, 13.769], [7.152, 8.211, 11.929], [8.548, 4.732, 15.208], [9.018, 6.066, 14.21], [0.888, 0.163, 17.722], [1.25, 9.933, 14.983], [4.057, 4.484, 14.213], [7.014, 10.096, 14.546], [4.282, 9.761, 13.179], [0.63, 2.678, 18.693], [5.773, 0.644, 17.339], [8.48, 0.215, 17.455], [1.746, 3.898, 16.091]]}, "structure_after_r2SCAN": {"cell_angstrom": [10.5, 10.5, 29.0], "elements": "O Si O Si O O Si Si O Si O Si O O O O Si O O O O Si Si O O O Si O O O O O Si O O O O Si O O O O Si O O Si Si Si O O O Si O O Si O O O O O O Si Si O O O O O Si Si Si Si O O O O O Hf O Hf O Hf O O O O Hf O O O Hf O O O Hf Hf O O O O O Hf O O O Hf O O O O O Hf Hf Hf Hf Hf Hf O O Hf O O O O Hf Hf O Hf O O Hf O Hf O O O O Hf Hf Hf O O O O O O O Ga O O O Ga O Ga O Ge O Ga Ga Ge Ga O O O O", "tags": "110001111000001110101000011001101010100010010100000011001001111111111100121211121111221212211211111221221222122112122122212212122222111122121211111111111111111111111", "positions_angstrom": [[1.019, 9.281, 13.221], [7.112, 2.51, 11.327], [5.775, 4.204, 5.662], [0.482, 7.724, 6.306], [7.397, 4.171, 7.672], [2.65, 3.432, 9.999], [5.612, 0.094, 10.787], [3.462, 7.286, 15.149], [6.889, 3.965, 11.996], [7.151, 4.893, 6.225], [1.87, 5.605, 8.541], [2.647, 4.184, 8.551], [4.549, 8.046, 6.563], [10.038, 4.964, 7.537], [7.051, 2.747, 9.746], [10.192, 5.579, 12.886], [4.999, 6.559, 10.028], [0.224, 9.252, 5.761], [7.736, 7.956, 10.147], [6.677, 8.81, 7.676], [5.896, 1.459, 11.617], [1.114, 0.074, 6.214], [10.056, 5.0, 5.906], [2.691, 8.866, 8.467], [0.391, 0.531, 7.582], [1.851, 5.348, 11.589], [3.091, 4.372, 11.247], [0.072, 7.45, 7.881], [1.223, 1.496, 5.433], [10.252, 5.86, 10.099], [0.646, 1.1, 12.046], [8.544, 4.627, 5.401], [3.209, 9.183, 9.922], [0.797, 4.043, 5.425], [3.129, 0.259, 12.662], [3.434, 2.932, 5.717], [6.82, 10.354, 9.758], [5.918, 7.465, 7.194], [4.088, 4.281, 7.816], [10.306, 6.548, 5.423], [4.665, 2.796, 15.278], [8.363, 1.619, 7.767], [0.286, 5.98, 8.562], [10.441, 3.512, 11.229], [2.669, 10.062, 6.267], [9.063, 0.574, 16.014], [9.507, 0.617, 8.389], [7.537, 9.067, 9.022], [5.611, 6.534, 8.487], [2.092, 7.518, 6.254], [8.942, 9.605, 8.494], [4.738, 3.371, 6.62], [8.515, 1.904, 11.859], [9.925, 1.276, 9.794], [7.131, 2.637, 8.157], [1.788, 3.089, 7.679], [8.14, 2.349, 18.277], [5.706, 2.26, 7.39], [6.842, 6.506, 6.258], [7.834, 0.784, 14.978], [4.207, -0.028, 9.998], [10.034, 1.949, 11.238], [6.477, 5.398, 12.568], [4.222, 5.229, 10.422], [3.593, 3.627, 12.554], [4.091, 7.858, 10.306], [5.623, 9.336, 11.86], [1.888, 9.477, 10.787], [1.643, 10.318, 12.168], [0.262, 5.083, 11.46], [1.808, 2.898, 6.041], [3.081, 8.616, 6.901], [2.139, 8.132, 15.797], [2.067, 8.511, 23.485], [3.35, 1.595, 17.641], [5.567, 8.509, 23.481], [5.297, 7.208, 18.965], [0.457, 5.956, 19.235], [8.975, -0.175, 19.856], [3.818, 2.111, 23.048], [2.43, 0.487, 15.437], [4.044, 0.536, 19.249], [3.75, 7.847, 13.678], [9.457, 7.043, 15.335], [3.82, 3.581, 21.657], [7.319, 3.58, 21.666], [8.883, 3.784, 17.024], [2.076, 6.068, 23.43], [2.266, 6.316, 17.695], [0.317, 3.584, 21.669], [7.317, 2.107, 23.052], [10.46, 7.714, 18.156], [5.706, 9.987, 19.746], [9.067, 6.067, 23.437], [3.657, 6.018, 19.359], [0.297, 0.532, 19.39], [6.054, 6.513, 11.361], [7.128, 4.716, 17.798], [2.026, 4.814, 19.865], [2.071, 3.259, 23.477], [7.321, 0.854, 21.466], [1.966, 8.467, 18.0], [3.826, 6.109, 21.471], [0.31, 0.858, 21.471], [9.983, 9.8, 15.49], [5.57, 4.698, 21.954], [0.315, 8.829, 21.672], [7.32, 6.107, 21.475], [5.557, 2.06, 19.206], [3.816, 8.829, 21.665], [9.065, 3.258, 23.485], [4.392, 1.029, 15.954], [9.049, 8.285, 16.82], [3.819, 7.36, 23.058], [5.676, 8.586, 17.522], [0.317, 7.362, 23.065], [9.067, 4.699, 21.961], [10.331, 4.842, 17.652], [5.569, 0.815, 23.417], [7.318, 7.359, 23.062], [3.816, 0.854, 21.466], [2.138, -0.234, 19.84], [7.32, 8.826, 21.667], [5.569, 6.065, 23.431], [1.439, 1.792, 16.833], [0.316, 2.111, 23.055], [2.176, 7.488, 19.717], [5.568, 9.943, 21.948], [0.319, 6.11, 21.48], [9.065, 8.51, 23.489], [2.066, 9.946, 21.954], [5.565, 3.257, 23.478], [7.19, 6.122, 19.331], [7.624, 7.724, 18.16], [3.774, 9.39, 17.962], [4.109, 4.562, 17.836], [2.066, 0.819, 23.422], [9.066, 9.946, 21.955], [7.3, 0.764, 19.008], [2.07, 4.7, 21.955], [3.189, 5.65, 15.064], [9.064, 0.816, 23.428], [9.033, 5.405, 19.823], [5.566, 4.887, 19.891], [9.882, 1.954, 16.172], [5.313, -0.263, 14.504], [7.864, 9.116, 13.173], [2.669, 4.845, 16.692], [7.738, 6.351, 13.044], [4.654, 7.56, 16.194], [7.134, 8.65, 15.873], [5.627, 3.696, 18.421], [5.506, 5.322, 13.792], [7.199, 8.064, 11.872], [8.609, 4.431, 15.119], [9.06, 5.817, 14.187], [0.92, -0.274, 17.611], [1.283, 9.572, 14.947], [4.167, 4.172, 14.176], [7.045, 9.773, 14.533], [4.268, 9.47, 13.151], [0.683, 2.228, 18.622], [5.812, 0.25, 17.261], [8.539, -0.143, 17.388], [1.85, 3.457, 15.972]]}, "run_times": ["melt and quench of 2 cells with the learned potential PET-MAD, 64 runs (165 atoms): 2,608 to 5,691 s each on 4 vCPUs (AMD EPYC, Intel Xeon).", "r²SCAN relaxation, 128 runs (165 atoms): 103 to 816 s each on 16 vCPUs (AMD EPYC, Intel Xeon).", "HSE06 single point, 4 runs (165 atoms): 396 to 759 s each on 16 vCPUs (AMD EPYC)."]}